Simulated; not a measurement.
{"formula": "Mg2PdAg", "space_group": "Fm-3m", "property": "plasma frequency and Fermi velocity", "method": {"name": "r²SCAN", "program": "The DFT code and BoltzTraP2 26.3.1", "known_error": "In our tests on 28 metals, its plasma frequencies missed the measured ones by 13% in the median and were mostly too high, most of all in the magnets Fe and FeSn, at 1.7 and 2.6 times the measured."}, "notes": ["BoltzTraP2 interpolated the bands from 120 irreducible k-points. The sums over the Fermi surface are at 300 K, without spin–orbit coupling. The plasma frequency is Drude's, unscreened. All electrons are taken to have one mean free path λ, which isn't calculated. Correlations that make electrons heavier are left out."], "caution": "The crystal's structure or ground state is in some doubt; see the notes after the results.", "values": {"plasma_frequency_eV": 8.27, "rms_fermi_velocity_1e5_m_per_s": 11.7, "resistivity_times_mean_free_path_1e-16_ohm_m2": 8.59}, "structure": {"cell": {"a": 6.454}, "sites": [["Mg", "8c", 0.25, 0.25, 0.25], ["Pd", "4a", 0, 0, 0], ["Ag", "4b", 0.5, 0.5, 0.5]], "relaxed_in": "r²SCAN", "starting_structure": "a calculated one from the Alexandria database"}, "ground_state": {"method": "r²SCAN", "program": "dft", "energy_above_hull_meV_per_atom": 7, "magnetic_order": "none"}, "notes_on_the_results": {"notes": ["On their own k-mesh, these sums have 0.32 states per eV and atom at the Fermi level.", "The remaining notes are on the crystal's structure and ground state.", "Another structure of this formula, one from the Materials Project in space group P4/mmm, lies 6 meV per atom below the crystal."]}, "run_times": {"this_property": ["r²SCAN single point with band energies, 3 runs (4 atoms, 9×9×9 k-mesh): from 6 s (bands at 47 k-points) to 11 s (bands at 320 k-points) on 4 vCPUs (Intel Xeon), summing to 25 s.", "BoltzTraP2, band interpolation and Boltzmann transport, 2 runs (4 atoms, 3 bands): 11 s (120 irreducible k-points) and 15 s (47 irreducible k-points) on 4 vCPUs (Intel Xeon).", "Together these used 3.4 vCPU-minutes."]}}